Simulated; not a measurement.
{"formula": "Cs2LiInBi2", "space_group": "Ibam", "property": "Bader charges", "method": {"name": "r²SCAN+rVV10, with Bader's analysis of the density", "program": "our DFT code", "known_error": "In our tests on over 100 crystals, our DFT code's and VASP's mean charges of an element differed by 0.01 e in the median, and by about 0.3 e at most, in perchlorates, where our DFT code's match a calculation with all the electrons."}, "notes": ["A Bader charge is not an oxidation state: in a salt it's usually smaller, and in an alloy it also counts how the atoms share the space.", "Our own script averages the atoms' charges, and gives any maximum of the density on a bond between two like atoms of a non-metal or metalloid to those atoms.", "The values leave out spin–orbit coupling.", "The remaining notes are on the crystal's structure and ground state.", "Without spin–orbit coupling, the gap in r²SCAN+rVV10 of a compound of Pb, Bi or Po can be far wider than the real one, as it is in PbTe and Bi₂Te₃.", "With spin–orbit coupling a gap in r²SCAN+rVV10 is usually too narrow, so it needn't be nearer the real one than the gap without."], "values": {"mean_charges_e": {"Cs": 0.67, "Li": 0.87, "In": 0.31, "Bi": -1.26}, "mean_basin_volumes_Å3": {"Cs": 42.7, "Li": 4.6, "In": 26.7, "Bi": 55.7}}, "structure": {"cell": {"a": 7.191, "b": 17.571, "c": 7.243}, "sites": [["Cs", "8j", 0.2412, 0.1716, 0], ["Li", "4a", 0, 0, 0.25], ["In", "4b", 0.5, 0, 0.25], ["Bi", "8j", 0.2411, 0.4074, 0]], "relaxed_in": "r²SCAN+rVV10", "starting_structure": "a calculated one, made by putting other elements into a structure from the Materials Project or the Crystallography Open Database and relaxing it with the learned potential PET-OMat"}, "ground_state": {"method": "r²SCAN+rVV10", "program": "our DFT code", "energy_above_hull_meV_per_atom": 0, "magnetic_order": "none"}, "run_times": {"this_property": ["Our DFT code, r²SCAN+rVV10 single point with Bader charges (12 atoms, 96 k-points): 66 s on 4 vCPUs (Intel Xeon)."]}}